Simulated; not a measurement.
{"formula": "La2Pd3PtZn4", "space_group": "P-4m2", "property": "Bader charges", "method": {"name": "r²SCAN, with Bader's analysis of the density", "program": "our DFT code", "known_error": "In our tests on over 100 crystals, our DFT code's and VASP's mean charges of an element differed by 0.01 e in the median, and by about 0.3 e at most, in perchlorates, where our DFT code's match a calculation with all the electrons."}, "notes": ["Sites are numbered by element in the order of the structure's list, and are given only where an element's atoms differ by 0.05 e or more.", "A Bader charge is not an oxidation state: in a salt it's usually smaller, and in an alloy it also counts how the atoms share the space.", "Our own script averages the atoms' charges, and gives any maximum of the density on a bond between two like atoms of a non-metal or metalloid to those atoms.", "Electrons between the atoms, as in an electride, count as an atom's unless the density has a maximum there.", "The values leave out spin–orbit coupling."], "structure": {"cell": {"a": 4.291, "c": 10.467}, "sites": [["La", "2g", 0, 0.5, 0.2428], ["Pd", "1a", 0, 0, 0], ["Pd", "2g", 0, 0.5, 0.6315], ["Pt", "1b", 0.5, 0.5, 0], ["Zn", "1c", 0.5, 0.5, 0.5], ["Zn", "1d", 0, 0, 0.5], ["Zn", "2g", 0, 0.5, 0.871]], "relaxed_in": "r²SCAN", "starting_structure": "a calculated one from the Alexandria database"}, "values": {"mean_charges_e": {"La": 1.63, "Pd": -0.9, "Pt": -1.08, "Zn": 0.13}, "charges_of_unlike_sites_e": {"Pd1": -0.58, "Pd2": -1.05}, "mean_basin_volumes_Å3": {"La": 22.0, "Pd": 22.0, "Pt": 23.2, "Zn": 14.8}}, "ground_state": {"method": "r²SCAN", "program": "our DFT code", "energy_above_hull_meV_per_atom": 45, "magnetic_order": "none"}, "run_times": {"this_property": ["Our DFT code, r²SCAN single point with Bader charges (10 atoms, 432 k-points): 42 s on 4 vCPUs (Intel Xeon)."]}}